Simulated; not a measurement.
{"formula": "BaC2", "space_group": "I4/mmm", "property": "relaxed structure and ground state", "method": {"name": "r²SCANh", "program": "dft", "in_general": "The crystal is relaxed with density functional theory in a plane-wave PAW code, using r²SCANh, a hybrid of r²SCAN with a tenth of exact exchange, with spin. DFT starts from a learned potential's guess (PET-MAD or PET-OMat) where that lies near the starting structure, and from the starting structure too where the guess goes far. A few collinear magnetic orders are tried wherever a moment survives, and the relaxation keeps the starting symmetry unless such an order lowers it. All this is at 0 K, for perfectly ordered crystals, without zero-point energy, spin–orbit coupling, a Hubbard U or long-range dispersion forces. Here r²SCAN relaxes each crystal first and searches its magnetic orders. r²SCANh then relaxes it again on a coarser k-mesh, and its energy is corrected to the usual mesh by the change that r²SCAN shows between the two. That leaves an error of about 2 meV per atom in an insulator, and up to 20 in a metal. Where both functionals give a crystal no moments and a gap of over 0.15 eV, and r²SCAN shows that the coarser mesh displaces its structure, that is corrected in the same way."}, "values": {"volume_Å3_per_atom": 23.08, "density_g_per_cm3": 3.87, "formation_energy_eV_per_atom": -0.097, "band_gap_eV": 2.67, "least_direct_gap_eV": 3.38, "magnetic_order": "none"}, "structure": {"cell": {"a": 4.375, "c": 7.234}, "sites": [["Ba", "2a", 0, 0, 0], ["C", "4e", 0, 0, 0.4135]], "relaxed_in": "r²SCANh", "starting_structure": "a calculated one from the Materials Project", "before_relaxation": {"space_group": "I4/mmm", "cell": {"a": 4.407, "c": 7.269}, "sites": [["Ba", "2a", 0, 0, 0], ["C", "4e", 0, 0, 0.413]]}}, "notes_on_the_results": {"notes": ["Relaxed BaC₂: space group I4/mmm, 3 atoms in the primitive cell, 23.08 Å³ per atom, 3.87 g/cm³", "Neighbours: Ba has 10 C (2 at 2.99 and 8 at 3.16 Å). C has 1 C at 1.25 Å and 5 Ba (1 at 2.99 and 4 at 3.16 Å).", "Formation energy: −0.097 eV per atom, from bcc Ba (space group Im-3m) and graphite (space group P6_3/mmc).", "Magnetism: no moments.", "r²SCAN had relaxed the crystal to 23.14 Å³ per atom.", "Band gap (r²SCANh): 2.67 eV, indirect, from a point near k = (0.3, 0.03, 0.58) to the zone-boundary point k = (0.5, 0.5, 0). The least direct gap is 3.38 eV, at the zone-boundary point k = (0.5, 0.5, 0). On this structure r²SCAN's gap is 1.94 eV, and its least direct gap is 2.63 eV. Here k is in the reciprocal axes of the conventional cell."]}, "run_times": {"this_calculation": ["r²SCAN single point, 4 runs (3 atoms): from 4 s (128 k-points, spin-polarised) to 7 s (600 k-points) on 4 vCPUs, summing to 22 s.", "r²SCAN relaxation (3 atoms, 128 k-points, 4 steps): 5 s on 4 vCPUs (Intel Xeon Platinum 8488C).", "r²SCANh relaxation (3 atoms, 75 k-points, 4 steps): 13 s on 16 vCPUs (Intel Xeon).", "r²SCAN single point with band energies, 2 runs (3 atoms, 128 k-points): 6 s (bands at 90 k-points) and 6 s (bands at 37 k-points) on 4 vCPUs (Intel Xeon).", "r²SCANh single point with band energies (3 atoms, 128 k-points, bands at 2 k-points): 13 s on 16 vCPUs (Intel Xeon).", "Together these used 9.5 vCPU-minutes."]}}